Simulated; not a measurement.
{"formula": "K3Tl3CoO8", "space_group": "R-3m", "property": "refractive index and optical absorption", "method": {"name": "r²SCAN by independent particles, moved to HSE06's gap, without excitons, local fields, phonons or spin–orbit coupling", "program": "dft", "known_error": "We have no test on magnets, and in our tests on 54 other crystals with direct gaps over 1.2 eV, it missed the refractive index measured below the gap by 3% on average."}, "notes": ["HSE06 can hold up moments and open a false gap in a compound that is really a metal, as many with one d electron or a mixed valence are.", "The onsets share the error of HSE06's gap. In our tests on 44 magnetic insulators of 3d metals, HSE06 missed the measured gap, mostly an edge of absorption, by 0.7 eV on average, and was usually too wide.", "The remaining notes are on the crystal's structure and ground state.", "r²SCAN can choose the wrong magnetic order, or give one to a crystal that really has none."], "caution": "Some of these results are doubtful; see the notes after them.", "structure": {"cell": {"a": 6.611, "c": 18.528}, "sites": [["K", "9d", 0.5, 0, 0.5], ["Tl", "9e", 0.5, 0, 0], ["Co", "3a", 0, 0, 0], ["O", "6c", 0, 0, 0.2678], ["O", "18h", 0.141, 0.859, 0.0566]], "relaxed_in": "r²SCAN", "starting_structure": "a calculated one from the Alexandria database"}, "values": {"refractive_index_at_long_wavelengths": 2.14, "electronic_permittivity": 4.57, "refractive_index_at_589_nm": 2.27, "refractive_index_at_589_nm_by_polarisation": {"across c": 2.38, "along c": 2.03}, "birefringence_at_long_wavelengths": 0.282, "birefringence_at_589_nm": 0.348, "abbe_number": null, "onset_of_direct_absorption_at_1_per_μm_eV": 2.8, "onset_above_band_gap_eV": 1.02, "onset_of_direct_absorption_at_10_per_μm_eV": 3.18, "direct_absorption_at_589_nm_per_μm": 0.3, "efficiency_of_an_ideal_solar_cell_0.5_μm_thick_by_direct_absorption_percent": 8.5}, "ground_state": {"method": "r²SCAN", "program": "dft", "energy_above_hull_meV_per_atom": 71, "magnetic_order": "ferromagnetic", "kind_of_order_is_decided_in_this_method": false}, "notes_on_the_results": {"notes": ["Every transition is moved up by 1.50 eV, which makes the least direct gap 1.94 eV, as in HSE06. The band gap in HSE06 is 1.78 eV, and without a phonon or the flip of a spin nothing is absorbed between the two.", "The transition across r²SCAN's least direct gap, at Γ, is forbidden or nearly so: its Kane energy 2|p|²/m is under 0.01 eV. The first transition at that point whose mean Kane energy is 1 eV or more lies 1.77 eV higher.", "Direct absorption that is under 1 per μm, but can still matter in a thick piece, begins at the least direct gap of 1.94 eV.", "Some polarisation reaches 1 per μm at 2.78 eV, and at 2.97 eV all of them do, a spread of 0.19 eV. By axis, it is first reached at 2.95 eV across c and 2.78 eV along c. In between, the strongest absorption falls back to 0.87 per μm, at 2.94 eV.", "Up to 9 eV, the mean ε₂, smoothed by 0.1 eV, has peaks of 3.1 at 3.3 eV, 5.6 at 4.8 eV and 3.1 at 8.0 eV.", "Light of 589 nm lies above the direct gap, so the index there is the real part of a complex one, which we haven't tested and which can change fast with the wavelength. The mean index rises by 0.1209 from 656 to 486 nm, for an Abbe number of 10.5, which doesn't count, since the crystal absorbs at or near those wavelengths.", "Sunlight (AM1.5G) offers 20.1 mA/cm² above the band gap of 1.78 eV, of which a film 500 nm thick on a mirror, with no reflection at its front, absorbs 6.4 by direct transitions. With only the radiative loss of a perfect absorber with that gap, a film's efficiency would be 8.5%. That is as uncertain as the absorption near the edge.", "The shift exceeds the gap that it corrects, so the strength of the absorption near the edge is uncertain. Where that absorption is strong, the index is uncertain too, even at long wavelengths. In a magnet one shift for all transitions is crude, and those within an ion's own shell, which colour many such crystals, are missing. If p, d or f levels of Tl form a band edge, spin–orbit coupling mixes them, which can brighten a weak or forbidden transition, though not one that parity forbids, and can shrink the spread between polarisations.", "The remaining notes are on the crystal's structure and ground state.", "The magnetic order is undecided, since the lowest states are too close to rank with confidence.", "The gap depends on the order: in r²SCAN and on the same k-points, another state, with opposed spins and no net moment, has a gap that is 0.13 eV wider.", "Without a U, the gap in r²SCAN of a compound with moments on an open d shell can be several times too narrow."]}, "run_times": {"this_property": ["HSE06 single point with band energies (15 atoms, 50 k-points, bands at 2 k-points, spin-polarised): 74 s on 16 vCPUs (Intel Xeon).", "r²SCAN single point with independent-particle optics (15 atoms, 196 k-points, 120 bands, k·p interpolation between the k-points, spin-polarised): 29 s on 16 vCPUs (Intel Xeon).", "r²SCAN single point with independent-particle optics (15 atoms, 196 k-points, 1 k-point for the optics, 23 empty bands, spin-polarised): 24 s on 16 vCPUs (Intel Xeon).", "Together these used 34 vCPU-minutes."]}}